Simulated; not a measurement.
{"formula": "K2Tl2SnCl6", "space_group": "C2/m", "property": "band gap", "method": {"name": "HSE06, without phonons or spin–orbit coupling, but for the values that name the coupling", "program": "dft", "known_error": "In our tests on ten halides of Tl or Pb, HSE06 without spin–orbit coupling missed the measured gap by 0.3 eV on average, either way."}, "notes": ["The change that spin–orbit coupling makes to the gap is from HSE06 made self-consistent with it.", "In our tests on five halides of Tl or Pb, HSE06's gap with the coupling was 0.4 to 1.0 eV narrower than the measured one.", "Coordinates of k are in the reciprocal axes of the conventional cell."], "values": {"band_gap_eV": 3.48, "gap_type": "indirect", "valence_top_at": "Γ", "conduction_bottom_at": "zone-boundary point k = (0, 1, 0)", "least_direct_gap_eV": 3.62, "least_direct_gap_at": "zone-boundary point k = (0, 1, 0)", "band_gap_with_spin_orbit_eV": 3.26, "least_direct_gap_with_spin_orbit_eV": 3.4}, "structure": {"cell": {"a": 7.785, "b": 12.862, "c": 7.577, "beta": 109.17}, "sites": [["K", "4g", 0, 0.3407, 0], ["Tl", "4h", 0, 0.1794, 0.5], ["Sn", "2a", 0, 0, 0], ["Cl", "4i", 0.22, 0, 0.7634], ["Cl", "8j", 0.2271, 0.1581, 0.2208]], "relaxed_in": "r²SCAN+rVV10", "starting_structure": "a calculated one from the Alexandria database"}, "ground_state": {"method": "r²SCAN+rVV10", "program": "dft", "energy_above_hull_meV_per_atom": 50, "band_gap_eV": 2.95, "band_gap_with_spin_orbit_eV": 2.72, "magnetic_order": "none"}, "run_times": {"this_property": ["HSE06 single point with band energies, 2 runs (11 atoms): 6 s (18 k-points, bands at 1 k-point) and 10 s (3×3×3 k-mesh, bands at 5 k-points) on 16 vCPUs (AMD EPYC).", "HSE06+SOC single point with band energies (11 atoms, 18 k-points, bands at 1 k-point): 48 s on 16 vCPUs (Intel Xeon).", "Together these used 17 vCPU-minutes."]}}